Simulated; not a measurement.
{"film": "amorphous In₂O₃", "defect": "one added H", "method": "Plane-wave PAW DFT in VASP 6.6.1, with the potentials In_d, Ga_d_GW, Zn, O and H, at 450 eV, in a periodic amorphous cell of about 72 metal atoms, made self-consistent at the one k-point (¼, ¼, ¼). Each run begins with a rough one in PBEsol, which in a charged cell gives a BRMIX warning, as it starts from neutral atoms. Every run is a single point at a structure that r²SCAN relaxed in our DFT code, in a cell that a learned potential had quenched. A defect's structure is a minimum from a search about one site. It needn't be the lowest there, nor its charge the stable one. The cell has one defect for about 100 O, and a uniform background cancels any charge. Its O are matched to the perfect film's by the least movement, which also names any vacant site, and a distance from the defect is from the nearest of that site and its H. r²SCAN and LAK are meta-GGAs, and HSE06 is a screened hybrid. A shift is a core electron's binding energy, as XPS sees it, less its element's mean in the perfect cell. An initial-state shift has no hole, and is that of the depth of r²SCAN's 1s level, for the metals too. A shift with the hole comes from the cost in total energy of taking an electron from one atom's O 1s, In 3d, Ga 2p or Zn 2p shell and out of the cell, while the valence electrons relax, without spin, and the atoms and the other core electrons are held. That cost less the 1s level's depth is set against its mean over eight O, or two atoms of that metal, drawn at random from the perfect cell, and the difference is added to the initial-state shift. A defect's cell is aligned with the perfect one on the levels of the half of the atoms that lie furthest from the defect. The atoms described are any hydroxyl's O, the nearest metal to any H on metal and, where electrons are trapped, the nearby metal or pair of metals whose spheres gain most s electrons in r²SCAN. Beside an H, those must also match the metals that hold the electrons in our DFT code. If that leaves no O or no metal, the most changed one is added, which is that within 4 Å whose 1s level the defect moves most, up or down. In, Ga and Zn count as bonded to O within 2.65, 2.35 and 2.5 Å, and to H within 2.45, 2.2 and 2.25, and H to O within 1.3.", "film's_making": "The film is modelled by 7 cubic, periodic and stoichiometric cells of 180 atoms, with no surface and no hydrogen of their own. A learned potential cooled each from a melt, at 30 K/ps from 1,900 to 700 K, at no pressure. Most compositions were cooled more slowly, but those like this one then tend to crystallise. 5 more of this film's cells were dropped for beginning to crystallise. r²SCAN relaxed the cells to zero pressure, though a cube keeps a shear stress of about 1 GPa, and aged them: it put a vacancy (neutral, and +2) or a proton at each O, or a hydride beside each metal atom, relaxed, undid that and relaxed again, and kept any form that was over 0.04 eV lower with no O–O or metal–metal bond. A wider search can still find lower ones. A sputtered or ALD film isn't made so, and its structure may differ.", "known_errors": "An initial-state shift can have the wrong sign beside a defect: in our first 450 or so defects, r²SCAN's hole added 0.4 to 1.0 eV at a hydroxyl, and took 0.3 to 1.0 eV from a metal with trapped electrons, 0.2 ± 0.1 from a hydride's metal and 0.1 ± 0.2 from an O beside a vacancy. Beside a charged defect that was alone, with no free carriers, the shifts would be roughly 0.2 eV higher for each positive charge and lower for each negative one, which can be 100% of them, and that isn't added. The few drawn atoms leave the zero of the shifts with a hole unsure by about 0.04 eV, or 8% of a shift of 0.5 eV. In five defects' cells, a cutoff of 600 eV or four k-points moved r²SCAN's shifts by at most 0.01 eV, or 2% of their mean size. Between gases, such shifts were within about 5% of those of PySCF with all electrons, though each metal had only two or three gases. No larger cell was tried, and no second code has repeated a film.", "lab_check": "Against hydroxyls' measured O 1s shifts in eight crystalline hydroxides and oxyhydroxides, r²SCAN's were 14% (0.16 eV) off on average, mostly too small, which passes our bar of 25%. LAK's and HSE06's were 12% off. In amorphous InGaZnO₄, ZnGa₂O₄ and ZnAl₂O₄, seven separations of O 1s from a metal's line, less the same in that metal's own oxide, were 92% (0.23 eV) off in r²SCAN, which misses that bar, though the sources themselves scatter by 0.1 to 0.3 eV. The shifts of metal–metal bonds in GaSe and InSe had the right sign and were 33% too small, but are too few for a test. No shift at a vacancy or a hydride was checked.", "series": "XPS shifts: added H atoms in amorphous In₂O₃", "cell": {"name": "cell 5, site 125", "atoms_with_no_defect": "In72 O108", "side_Å": 13.43, "film's_density_g/cm³": 6.77}, "charge": "+1", "hydrogen_is": "a hydroxyl", "atoms_within_4_Å_of_the_defect_or_described_below,_by_their_numbers_in_this_cell,_xyz_in_Å": "H 180: 0.00 0.00 0.00; O 105: -0.43 -0.56 -0.73; O 158: 0.62 0.90 1.19; In 0: -1.69 1.18 -1.48; In 19: -0.39 -2.45 0.77; In 27: 0.98 -0.86 -2.32; O 159: 1.70 -1.88 0.81; O 130: -2.25 1.55 0.53; In 59: 2.66 0.25 0.93; O 147: 2.56 0.29 -1.21; In 10: -0.44 2.68 0.89; O 125: 0.06 2.50 -1.41; O 166: -0.89 -1.47 2.55; In 62: 0.24 0.22 3.13; In 61: 2.13 2.28 -2.01; O 76: -2.48 -2.81 0.16; O 80: -0.04 -3.72 -0.84; O 77: 1.45 0.75 -3.51; O 136: -0.58 -2.18 -3.19; O 167: 2.43 -0.40 3.06", "atoms": [{"line": "O 1s of atom 105", "is": "a hydroxyl's O", "neighbours_(and_how_many_O_each_metal_has)": "In at 2.14 Å (5 O), In at 2.27 Å (6 O), In at 2.42 Å (6 O); H at 1.015 Å", "from_the_defect_Å": 1.02, "in_the_perfect_film": "In at 2.08 Å (5 O), In at 2.17 Å (6 O), In at 2.20 Å (6 O), In at 2.58 Å (6 O)", "moved_from_there_Å": 0.45, "initial-state_shift_in_r²SCAN_eV": 1.13, "of_which_the_change_from_the_perfect_film_eV": 1.17, "shift_with_the_hole_eV": {"r²SCAN": 1.69, "LAK": 1.83, "HSE06": 1.7}}, {"line": "In 3d of atom 19", "is": "the most changed metal within 4 Å", "neighbours": "O at 2.08, 2.09, 2.17, 2.20, 2.25 and 2.42 Å; nearest metal In at 3.07 Å", "from_the_defect_Å": 2.6, "in_the_perfect_film": "O at 2.09, 2.12, 2.17, 2.20, 2.24 and 2.39 Å; nearest metal In at 2.96 Å", "moved_from_there_Å": 0.19, "initial-state_shift_in_r²SCAN_eV": 0.24, "of_which_the_change_from_the_perfect_film_eV": 0.21, "shift_with_the_hole_eV": {"r²SCAN": 0.26, "LAK": 0.28, "HSE06": 0.29}}], "other_atoms_within_4_Å": {"columns": "the atom (and its neighbours), its distance from the defect in Å, its initial-state shift in r²SCAN, and the change in that from the perfect film, in eV", "rows": ["O 158 (In3) 1.61 0.22 0.48", "In 0 (6 O) 2.54 -0.29 0.09", "In 27 (5 O) 2.66 0.38 0.20", "O 159 (In4) 2.66 0.25 0.07", "O 130 (In3) 2.78 -0.56 0.03", "In 59 (6 O) 2.83 0.00 0.19", "O 147 (In4) 2.85 0.23 0.09", "In 10 (6 O) 2.85 -0.11 0.14", "O 125 (In4) 2.87 -0.05 0.06", "O 166 (In4) 3.08 0.74 0.06", "In 62 (6 O) 3.15 0.30 0.16", "In 61 (5 O) 3.72 -0.07 0.04", "O 76 (In4) 3.75 0.06 0.15", "O 80 (In3) 3.81 0.04 0.24", "O 77 (In4) 3.88 0.35 0.09", "O 136 (In4) 3.91 0.31 0.36", "O 167 (In4) 3.93 0.29 0.13"]}, "initial-state_shifts_in_r²SCAN_of_the_cell's_107_O_other_than_a_hydroxyl's": {"mean_change_from_the_perfect_film_of_the_11_within_4_Å_eV": 0.16, "greatest_eV": {"here": 0.74, "at_the_same_sites_in_the_perfect_film": 0.71}, "number_over_+0.8_eV": {"here": 0, "at_the_same_sites_in_the_perfect_film": 0}}, "rough_addition_to_the_shifts_beside_the_defect_if_it_were_alone,_with_no_background_or_free_carriers,_as_a_point_charge_in_the_film's_calculated_static_permittivity_eV": 0.16, "mean_seconds_for_one_hole_on_16_vCPUs,_with_the_last_two_starting_from_r²SCAN's_orbitals": {"the start in PBEsol": 230, "r²SCAN": 326, "LAK": 490, "HSE06": 2378}, "run_times": ["r²SCAN ground state, with core levels and field gradients, in VASP, 2 runs (180 to 181 atoms): 659 to 911 s each on 16 vCPUs (AMD EPYC).", "single points with a core hole in r²SCAN, then LAK, then HSE06, in VASP, 2 runs (181 atoms): 2,897 to 3,952 s each on 16 vCPUs (AMD EPYC, Intel Xeon).", "LAK ground state, with core levels and field gradients, in VASP (181 atoms): 1,057 s on 16 vCPUs (AMD EPYC).", "HSE06 ground state, with core levels and field gradients, in VASP (181 atoms): 2,721 s on 16 vCPUs (AMD EPYC)."]}